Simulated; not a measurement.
{"formula": "Zr7Rh2Pt2", "space_group": "Imm2", "property": "plasma frequency and Fermi velocity", "method": {"name": "r²SCAN", "program": "The DFT code and BoltzTraP2 26.3.1", "known_error": "In our tests on 28 metals, its plasma frequencies missed the measured ones by 13% in the median and were mostly too high, most of all in the magnets Fe and FeSn, at 1.7 and 2.6 times the measured."}, "notes": ["BoltzTraP2 interpolated the bands from 476 irreducible k-points. The sums over the Fermi surface are at 300 K, without spin–orbit coupling. The plasma frequency is Drude's, unscreened. All electrons are taken to have one mean free path λ, which isn't calculated. Correlations that make electrons heavier are left out."], "values": {"plasma_frequency_eV": 2.34, "rms_fermi_velocity_1e5_m_per_s": 2.16, "resistivity_times_mean_free_path_1e-16_ohm_m2": 22.5, "lowest_plasma_frequency_eV": 1.5, "highest_plasma_frequency_eV": 3.38, "resistivity_times_mean_free_path_along_best_axis_1e-16_ohm_m2": 12.1, "resistivity_times_mean_free_path_along_worst_axis_1e-16_ohm_m2": 41.9}, "structure": {"cell": {"a": 3.443, "b": 14.273, "c": 9.228}, "sites": [["Zr", "2a", 0, 0, 0], ["Zr", "4d", 0, 0.1172, 0.3985], ["Zr", "4d", 0, 0.3125, 0.6206], ["Zr", "4d", 0, 0.3742, 0.257], ["Rh", "4d", 0, 0.2336, 0.9229], ["Pt", "2a", 0, 0, 0.6386], ["Pt", "2b", 0, 0.5, 0.7426]], "relaxed_in": "r²SCAN", "starting_structure": "a calculated one from the Alexandria database"}, "ground_state": {"method": "r²SCAN", "program": "dft", "energy_above_hull_meV_per_atom": 77, "magnetic_order": "none"}, "notes_on_the_results": {"notes": ["The plasma frequency is 3.38 eV along a, 1.64 along c and 1.50 along b, with a root mean square of 2.34. On their own k-mesh, these sums have 0.93 states per eV and atom at the Fermi level.", "The resistivity times λ is 12.1 × 10⁻¹⁶ Ω m² along a, 37.4 along c and 41.9 along b, with a harmonic mean of 22.5."]}, "run_times": {"this_property": ["r²SCAN single point with band energies, 5 runs (11 atoms, 216 k-points): from 15 s (bands at 72 k-points) to 31 s (bands at 320 k-points) on 16 vCPUs, summing to 2.1 min.", "BoltzTraP2, band interpolation and Boltzmann transport, 3 runs (11 atoms): from 4 s (9 bands, 72 irreducible k-points) to 4 s (10 bands, 476 irreducible k-points) on 4 vCPUs (AMD EPYC), summing to 12 s.", "Together these used 35 vCPU-minutes."]}}